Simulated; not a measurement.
{"formula": "Dy2Se3", "space_group": "Pnma", "property": "relaxed structure and formation energy", "method": {"name": "r²SCAN", "program": "our DFT code", "known_error": "On compounds of trivalent lanthanides with 4f in the core in our tests, it missed measured volumes by 1.5% and five formation enthalpies by 0.1 eV per atom on average. Its competing phases and elements may have used any of our builds. Put on one zero, their energies agreed within 0.13 meV per atom in nine of ten, but about one magnetic run in fifty ended in another state."}, "notes": ["A learned potential took the relaxation's first steps, and DFT finished it. No distortion of lower symmetry was looked for, except any that an order of spins or orbitals brings, so the crystal may be unstable against one.", "The hull is built from a list of measured and predicted phases of these elements, in the same method. Most of those were relaxed by a learned potential and then loosely by DFT, which in a few left the potential's cell as it was.", "A label such as Dy1 counts that element's sites, in the structure's order.", "A real form can lie above another if it is made at high pressure or temperature. DFT can also misrank two forms, as r²SCAN puts rutile above anatase, and hcp Co above bcc.", "Dy is calculated as trivalent, with its 4f electrons held in the core, so their moment and levels are left out. Its PAW file is pslibrary's, regenerated with an added f projector that was set by agreement with VASP.", "Holding 4f in the core leaves false steps in formation energy from one lanthanide to the next. The energy above the hull mostly cancels these steps. A frozen 4f shell overstates the lanthanides' contraction. In our r²SCAN tests against measured cells, insulators' volumes were typically 2% too large with Pr or Nd and 1 to 2% too small with Dy to Tm, against 0.5% too large with Y, La or Lu."], "caution": "Some of these results are doubtful; see the notes after them.", "values": {"formation_energy_eV_per_atom": -2.175, "energy_above_hull_meV_per_atom": 25, "band_gap_eV": 0.66, "gap_is_direct": true, "least_direct_gap_eV": 0.66, "density_g_per_cm3": 7.65, "volume_Å3_per_atom": 24.4, "magnetic_order_without_4f_moments": "none", "dimensions_of_bonding": 3, "is_polar": false, "nearest_neighbours_Å": {"Dy–Se": 2.87}, "neighbours": {"Dy1": "7 Se at 2.87 to 2.95 Å", "Dy2": "8 Se (7 at 2.93 to 2.97 and 1 at 3.49 Å)", "Se1": "5 Dy (2 at 2.87, 1 at 2.91 and 2 at 2.97 Å)", "Se2": "5 Dy (4 at 2.90 to 2.95 and 1 at 3.49 Å)", "Se3": "5 Dy (2 at 2.89, 2 at 2.95 and 1 at 2.97 Å)"}, "shortest_distances_of_other_pairs_Å": {"Dy–Dy": 3.99}, "lowest_mixture_of_other_formulas": [{"formula": "Dy5Se7", "space_group": "C2/m", "share_of_atoms": 0.739, "formation_energy_eV_per_atom": -2.171, "structure_is_by_analogy": true}, {"formula": "Dy6Se11", "space_group": "P1", "share_of_atoms": 0.262, "formation_energy_eV_per_atom": -1.941, "structure_is_from": "the Materials Project"}], "energy_above_that_mixture_meV_per_atom": -64}, "measured": ["Measured on Dy2Se3 (phase not stated): formation enthalpy -964 kJ/mol (direct synthesis calorimetry)."], "structure": {"cell": {"a": 11.095, "b": 4.008, "c": 10.974}, "sites": [["Dy", "4c", 0.0128, 0.25, 0.1871], ["Dy", "4c", 0.1931, 0.25, 0.5022], ["Se", "4c", 0.1186, 0.25, 0.944], ["Se", "4c", 0.2741, 0.25, 0.1947], ["Se", "4c", 0.4546, 0.25, 0.8738]], "relaxed_in": "r²SCAN", "before_relaxation": {"source": "a calculated one from the Materials Project", "space_group": "Pnma", "cell": {"a": 11.095, "b": 4.008, "c": 10.99}, "sites": [["Dy", "4c", 0.0125, 0.25, 0.1876], ["Dy", "4c", 0.1934, 0.25, 0.5022], ["Se", "4c", 0.1183, 0.25, 0.9442], ["Se", "4c", 0.2737, 0.25, 0.1946], ["Se", "4c", 0.4549, 0.25, 0.8741]]}}, "notes_on_the_results": {"notes": ["With a gap as narrow as this crystal's, r²SCAN can put the wrong valley lowest, as it does in Ge.", "Through its 7 Se, Dy1 shares faces with 2 Dy, edges with 8 Dy, and corners with 6 Dy. Through its 8 Se, Dy2 shares faces with 4 Dy, edges with 6 Dy, and corners with 8 Dy.", "The formation energy is relative to hcp Dy (taken without spin, though weak 5d moments would lower that metal by about 20 meV per atom in r²SCAN with 4f frozen) and trigonal Se.", "The crystal lies 25 meV per atom above another structure of this formula, one built by analogy with a form of Y₂Se₃, in space group Fddd. That structure has a formation energy of −2.200 eV per atom and 28.8 Å³ per atom, and is listed with 20 atoms in its primitive cell. On its own mesh of k-points, that structure's gap is 1.7 eV in r²SCAN.", "The relaxed crystal is itself among the listed phases, one from the Materials Project, and the Materials Project or the COD lists a sample in its space group.", "No moments survive from a start with parallel spins.", "The band gap is direct, at Γ.", "At its size, the gap in r²SCAN is typically 20 to 40% too narrow, by our tests, and can be under half the real one."]}, "run_times": {"relaxation_and_ground_state": ["The learned potential PET-OMat, first guess at the structure, which DFT may not use (20 atoms): 8 s on 4 vCPUs (AMD EPYC).", "Our DFT code, r²SCAN single point, 3 runs (20 atoms): from 39 s (20 k-points, spin-polarised) to 71 s (96 k-points) on 4 vCPUs (Intel Xeon), summing to 2.6 min.", "Our DFT code, r²SCAN relaxation (20 atoms, 40 k-points, 5 steps): 49 s on 4 vCPUs (Intel Xeon 6975P-C).", "Our DFT code, r²SCAN single point with band energies, 2 runs (20 atoms, 48 k-points): 36 s (bands at 4 k-points) and 37 s (bands at 65 k-points) on 4 vCPUs.", "Together these used 19 vCPU-minutes."]}}